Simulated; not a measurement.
{"formula": "LiSrIn2Cl5", "space_group": "Cmc2_1", "property": "electric field gradients and quadrupole couplings", "method": {"name": "r²SCAN+rVV10", "program": "dft", "known_error": "In our tests on 74 crystals, 83 quadrupole couplings of various elements lay typically 10% from the measured ones, and within 25% four times in five, though small ones can be far off."}, "notes": ["The gradients are for atoms at rest. Vzz is the tensor's principal value of largest size. A coupling is the size of eQVzz/h, for the isotope's tabulated quadrupole moment Q (Stone, IAEA, INDC(NDS)-0833, 2021). A site's number counts its element's sites in the structure's order.", "Spin–orbit coupling is left out, which can move the gradients at and beside In. In our tests it moved some heavy elements' by next to nothing, and Bi's in Bi₂Se₃ by over half.", "The remaining notes are on the crystal's structure and ground state.", "The gap of a halide in r²SCAN+rVV10 is typically 25 to 35% too narrow, by our tests."], "caution": "Some of these results are doubtful; see the notes after them.", "values": {"sites": {"Li": {"Vzz_1e21_V_per_m2": 0.069, "asymmetry": 0.1, "isotope": "7Li", "quadrupole_coupling_size_MHz": 0.067, "highest_NQR_line_MHz": 0.034}, "Sr": {"Vzz_1e21_V_per_m2": 3.6, "asymmetry": 0.39, "isotope": "87Sr", "quadrupole_coupling_size_MHz": 26.5, "highest_NQR_line_MHz": 4.37}, "In1": {"Vzz_1e21_V_per_m2": 3.08, "asymmetry": 0.73, "isotope": "115In", "quadrupole_coupling_size_MHz": 57.6, "highest_NQR_line_MHz": 9.16}, "In2": {"Vzz_1e21_V_per_m2": 1.82, "asymmetry": 0.28, "isotope": "115In", "quadrupole_coupling_size_MHz": 34.1, "highest_NQR_line_MHz": 5.64}, "Cl1": {"Vzz_1e21_V_per_m2": -2.83, "asymmetry": 0.52, "Vzz_axis": "towards a neighbouring Li", "isotope": "35Cl", "quadrupole_coupling_size_MHz": 5.6, "highest_NQR_line_MHz": 2.92}, "Cl2": {"Vzz_1e21_V_per_m2": -1.76, "asymmetry": 0.01, "Vzz_axis": "at 13° to its shortest bond (to Sr)", "isotope": "35Cl", "quadrupole_coupling_size_MHz": 3.48, "highest_NQR_line_MHz": 1.74}, "Cl3": {"Vzz_1e21_V_per_m2": -0.64, "asymmetry": 0.56, "Vzz_axis": "along c", "isotope": "35Cl", "quadrupole_coupling_size_MHz": 1.26, "highest_NQR_line_MHz": 0.66}, "Cl4": {"Vzz_1e21_V_per_m2": -1.59, "asymmetry": 0.82, "Vzz_axis": "at 71° to its shortest bond (to Sr)", "isotope": "35Cl", "quadrupole_coupling_size_MHz": 3.13, "highest_NQR_line_MHz": 1.74}, "Cl5": {"Vzz_1e21_V_per_m2": -1.66, "asymmetry": 0.42, "Vzz_axis": "at 65° to its shortest bond (to Li)", "isotope": "35Cl", "quadrupole_coupling_size_MHz": 3.28, "highest_NQR_line_MHz": 1.69}}}, "structure": {"cell": {"a": 4.337, "b": 17.855, "c": 12.71}, "sites": [["Li", "4a", 0, 0.0434, 0], ["Sr", "4a", 0, 0.2975, 0.4065], ["In", "4a", 0, 0.377, 0.1039], ["In", "4a", 0, 0.4032, 0.7522], ["Cl", "4a", 0, 0.0123, 0.6649], ["Cl", "4a", 0, 0.1373, 0.4234], ["Cl", "4a", 0, 0.1776, 0.0523], ["Cl", "4a", 0, 0.2143, 0.7598], ["Cl", "4a", 0, 0.4616, 0.4178]], "relaxed_in": "r²SCAN+rVV10", "starting_structure": "a calculated one from the Alexandria database"}, "ground_state": {"method": "r²SCAN+rVV10", "program": "dft", "energy_above_hull_meV_per_atom": 63, "magnetic_order": "none"}, "notes_on_the_results": {"notes": ["By Löwdin's projections, Cl1's p orbital along the axis of Vzz holds 1.91 electrons, and the two across it 1.80 each on average; Cl2's p orbital along the axis of Vzz holds 1.86 electrons, and the two across it 1.80 each on average; Cl5's p orbital along the axis of Vzz holds 1.89 electrons, and the two across it 1.86 each on average. These counts move charge from anions to cations, so they compare only between sites with like neighbours, and to about 0.03 electron. In our tests an imbalance of under 0.2 electron followed the gradient poorly.", "Where the asymmetry is near 1, Vzz's sign and axis say little."]}, "run_times": {"this_property": ["r²SCAN+rVV10 single point with electric field gradients (18 atoms, 96 k-points): 24 s on 16 vCPUs (Intel Xeon).", "r²SCAN+rVV10 single point (18 atoms, 96 k-points): 29 s on 16 vCPUs (Intel Xeon).", "Together these used 14 vCPU-minutes."]}}